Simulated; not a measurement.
{"formula": "Na2BaP2O7", "space_group": "R32", "property": "band gap", "method": {"name": "HSE06, without phonons or spin–orbit coupling, but for the values that name the coupling", "program": "dft", "known_error": "In our tests on crystals other than halides to which it gave 4 to 6 eV, HSE06 missed 14 measured band gaps by 0.4 eV on average, nearly always too narrow, and 28 edges of absorption by as much, either way."}, "notes": ["Coordinates of k are in the reciprocal axes of the conventional cell."], "values": {"band_gap_eV": 5.79, "gap_type": "indirect", "valence_top_at": "zone-boundary point k = (0.5, 0, 0.5)", "conduction_bottom_at": "Γ", "least_direct_gap_eV": 5.95, "least_direct_gap_at": "Γ", "band_gap_with_spin_orbit_eV": 5.79}, "structure": {"cell": {"a": 5.587, "c": 22.304}, "sites": [["Na", "6c", 0, 0, 0.2215], ["Ba", "3a", 0, 0, 0], ["P", "6c", 0, 0, 0.4281], ["O", "3b", 0, 0, 0.5], ["O", "18f", -0.0005, 0.2623, 0.5899]], "relaxed_in": "r²SCAN", "starting_structure": "a calculated one from the Alexandria database"}, "ground_state": {"method": "r²SCAN", "program": "dft", "energy_above_hull_meV_per_atom": 95, "band_gap_eV": 4.69, "magnetic_order": "none"}, "notes_on_the_results": {"notes": ["Spin–orbit coupling doesn't change the gap in r²SCAN on this structure, and so is taken not to change HSE06's."]}, "run_times": {"this_property": ["HSE06 single point with band energies (12 atoms, 36 k-points, bands at 2 k-points): 16 s on 16 vCPUs (Intel Xeon).", "r²SCAN+SOC single point with band energies (12 atoms, 49 k-points, with a search for the band edges over many further k-points): 32 s on 16 vCPUs (Intel Xeon).", "Together these used 13 vCPU-minutes.", "Of these, the runs added for a study of the band edges with spin–orbit coupling (methods run: r²SCAN+SOC) used 8.5 vCPU-minutes.", "A calculation may also rest on runs that weren't added for it."]}}